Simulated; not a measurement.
{"formula": "MgMoO4·H2O", "space_group": "P-1", "property": "point defect", "of": {"defect": "Al on Mg's site"}, "method": {"name": "HSE06 supercell at one k-point, with the atoms held where r²SCAN left them after a search in PBEsol, and corrected for its size", "program": "VASP 6.6.1, with our DFT code for the band gap and the permittivities, and pydefect 0.10.1 for the correction"}, "notes": ["Charges from +1 to −1 were calculated, in a supercell of 90 atoms whose images lie 9.8 Å apart. There, at one mean-value k-point, away from Γ, VASP relaxed ten defect structures with PBEsol, and then, with r²SCAN, the best at each charge that the defect held. A relaxation stops, often at its first step in the second functional, once it is predicted to gain under 4 meV more in the first or 8 meV in the second, and that gain is counted. One that runs out of steps may have up to 50 meV left. The size correction (after Kumagai and Oba) uses a static permittivity of 5.4 to 7.4 by axis.", "The remaining notes are on the crystal's structure and ground state.", "In a wide-gap oxide of Ti, V, Nb, Ta, Mo or W, the gap in r²SCAN is typically 0 to 15% below the measured edge of absorption, by our tests."], "caution": "Some of these results are doubtful; see the notes after them.", "structure": {"cell": {"a": 5.656, "b": 5.832, "c": 6.889, "alpha": 100.8, "beta": 95.12, "gamma": 106.34}, "sites": [["Mg", "2i", 0.1405, 0.2092, 0.1937], ["Mo", "2i", 0.2449, 0.3787, 0.7489], ["O", "2i", 0.1202, 0.1386, 0.8758], ["O", "2i", 0.1428, 0.2687, 0.4944], ["O", "2i", 0.1425, 0.6342, 0.8303], ["O", "2i", 0.4085, 0.0295, 0.2173], ["O", "2i", 0.4243, 0.5292, 0.2066], ["H", "2i", 0.3691, 0.8525, 0.1895], ["H", "2i", 0.424, 0.9057, 0.8126]], "relaxed_in": "r²SCAN", "starting_structure": "a measured one from the Crystallography Open Database"}, "values": {"stable_charges": null, "transition_levels": null}, "ground_state": {"method": "r²SCAN", "program": "our DFT code", "energy_above_hull_meV_per_atom": 0, "magnetic_order": "none"}, "notes_on_the_results": {"notes": ["VASP then ran HSE06 on two of the defect's structures and on the perfect cell, with the atoms held. Those are the states that were stable in r²SCAN or might become so, and the hybrid hasn't tested any other charge. The valence-band top is the perfect cell's highest level, moved by r²SCAN's step from its k-point to the true top, and the gap of 5.7 eV is HSE06's by our DFT code.", "Its levels in HSE06 aren't settled, since not every run finished soundly.", "Counting from the valence-band top, the study from r²SCAN's energies, in the same gap, has (+1/0) at 4.87 eV.", "These further numbers aren't settled. HSE06 has only a state at a charge of +1, and so no level."], "on_the_method": {"known_error": "Twenty donors' levels were 0.13 eV from measured ones on average, but the eight deeper than 0.1 eV were 0.3 off and the worst 1.2."}}, "run_times": {"this_property": ["Our DFT code, r²SCAN single point (18 atoms, 48 k-points): 9 s on 4 vCPUs (AMD EPYC).", "Our DFT code, HSE06 single point with band energies (18 atoms, 30 k-points, bands at 4 k-points): 66 s on 16 vCPUs (AMD EPYC).", "Our DFT code, r²SCAN single point with band energies (18 atoms, 100 k-points, bands at 4 k-points): 9 s on 16 vCPUs (AMD EPYC).", "Our DFT code, r²SCAN DFPT Γ-point phonons, permittivity and Born charges with their ground state (18 atoms, 48 k-points, further k-points of its own for the field's response): 34 s on 16 vCPUs (AMD EPYC).", "pydefect, finite-size charge corrections, 11 runs: 2 to 3 s each on 4 vCPUs (AMD EPYC), summing to 28 s.", "Its runs, timed or not, include those on the perfect crystal, and the semilocal search for the defect's structures."]}}